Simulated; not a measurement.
{"formula": "Ni4AuZn3", "space_group": "Pmma", "property": "relaxed structure and formation energy", "method": {"name": "r²SCAN", "program": "dft", "known_error": "On alloys and other crystals with few anions or none in our tests, it missed measured formation enthalpies by 0.05 eV per atom and volumes by 1.5% on average. Its competing phases and elements may have used any of our builds. Put on one zero, their energies agreed within 0.13 meV per atom in nine of ten, but about one magnetic run in fifty ended in another state."}, "notes": ["A learned potential took the relaxation's first steps, and DFT finished it. No distortion of lower symmetry was looked for, except any that an order of spins or orbitals brings, so the crystal may be unstable against one.", "The values with spin–orbit coupling rest on a further run, with no atom moved. All the others leave it out.", "The hull is built from a list of measured and predicted phases of these elements, in the same method. Most of those were relaxed by a learned potential and then loosely by DFT, which in a few left the potential's cell as it was.", "In our tests the cohesive energies of 22 transition metals missed by 0.4 eV per atom on average, and a compound carries its elements' errors in proportion.", "The states at the Fermi level are averaged over about 0.1 eV.", "A label such as Ni1 counts that element's sites, in the structure's order.", "The formation energy is relative to ferromagnetic fcc Ni, fcc Au and hcp Zn.", "Our list of phases has no other structure of this formula, so none was compared."], "values": {"formation_energy_eV_per_atom": -0.149, "energy_above_hull_meV_per_atom": 45, "cohesive_energy_eV_per_atom": 3.46, "band_gap_eV": 0.0, "states_at_fermi_level_per_eV_per_atom": 0.45, "unenhanced_sommerfeld_coefficient_mJ_per_K2_per_mol_of_atoms": 1.07, "density_g_per_cm3": 10.65, "volume_Å3_per_atom": 12.23, "magnetic_order": "none", "formation_energy_with_spin_orbit_eV_per_atom": -0.158, "band_gap_with_spin_orbit_eV": 0.0, "states_at_fermi_level_with_spin_orbit_per_eV_per_atom": 0.46, "dimensions_of_bonding": 3, "is_polar": false, "nearest_neighbours_Å": {"Ni–Zn": 2.46, "Ni–Au": 2.58}, "neighbours": {"Ni1": "6 Zn (2 at 2.49, 2 at 2.50 and 2 at 2.57 Å), 4 Ni (1 at 2.57, 2 at 2.65 and 1 at 2.89 Å) and 2 Au at 2.59 Å [cuboctahedron]", "Ni2": "6 Zn at 2.46 to 2.66 Å, 2 Au at 2.58 Å and 4 Ni (1 at 2.60, 2 at 2.65 and 1 at 2.87 Å) [anticuboctahedron]", "Au": "8 Ni (4 at 2.58 and 4 at 2.59 Å) and 4 Zn (2 at 2.71 and 2 at 2.73 Å) [cuboctahedron]", "Zn1": "8 Ni (4 at 2.50 and 4 at 2.51 Å), 2 Zn at 2.68 Å and 2 Au at 2.73 Å [cuboctahedron]", "Zn2": "8 Ni (2 at 2.50, 4 at 2.57 and 2 at 2.66 Å), 2 Au at 2.71 Å and 2 Zn at 2.73 Å [anticuboctahedron]", "Zn3": "8 Ni (2 at 2.46, 4 at 2.49 and 2 at 2.55 Å) and 4 Zn (2 at 2.68 and 2 at 2.73 Å) [anticuboctahedron]"}, "lowest_mixture_of_other_formulas": [{"formula": "NiZn", "space_group": "P4/mmm", "share_of_atoms": 0.667, "formation_energy_eV_per_atom": -0.254, "structure_is_from": "the Materials Project"}, {"formula": "Au3Zn", "space_group": "Cmce", "share_of_atoms": 0.167, "formation_energy_eV_per_atom": -0.149, "structure_is_from": "the Materials Project"}, {"formula": "Ni", "share_of_atoms": 0.167}], "energy_above_that_mixture_meV_per_atom": 45}, "structure": {"cell": {"a": 8.347, "b": 5.465, "c": 4.29}, "sites": [["Ni", "4g", 0, 0.2645, 0], ["Ni", "4k", 0.25, 0.2621, 0.3809], ["Au", "2c", 0, 0, 0.5], ["Zn", "2d", 0, 0.5, 0.5], ["Zn", "2e", 0.25, 0, 0.904], ["Zn", "2f", 0.25, 0.5, 0.8934]], "relaxed_in": "r²SCAN", "before_relaxation": {"source": "a calculated one from the Alexandria database", "space_group": "Pmma", "cell": {"a": 8.48, "b": 5.5, "c": 4.383}, "sites": [["Ni", "4g", 0, 0.2638, 0], ["Ni", "4k", 0.25, 0.2616, 0.3706], ["Au", "2c", 0, 0, 0.5], ["Zn", "2d", 0, 0.5, 0.5], ["Zn", "2e", 0.25, 0, 0.8947], ["Zn", "2f", 0.25, 0.5, 0.8845]]}}, "notes_on_the_results": {"notes": ["No lower state came from starting with parallel spins."]}, "run_times": {"relaxation_and_ground_state": ["The learned potential PET-OMat, first guess at the structure, which DFT may not use (16 atoms): 11 s on 4 vCPUs (AMD EPYC).", "r²SCAN single point, 2 runs (16 atoms): 13 s (48 k-points, spin-polarised) and 17 s (180 k-points, light settings) on 4 vCPUs (AMD EPYC).", "r²SCAN single point, 3 runs (16 atoms): from 13 s to 15 s (both of those: 180 k-points, spin-polarised, light settings) on 16 vCPUs (AMD EPYC), summing to 42 s.", "r²SCAN relaxation (16 atoms, 180 k-points, 7 steps): 32 s on 16 vCPUs (Intel Xeon).", "r²SCAN single point with band energies (16 atoms, 240 k-points, bands at 212 k-points): 48 s on 16 vCPUs (Intel Xeon).", "r²SCAN single point with density of states (16 atoms, 108 k-points, 864-point k-mesh for the density of states): 19 s on 16 vCPUs (AMD EPYC).", "r²SCAN+SOC single point with density of states (16 atoms, 108 k-points, 864-point k-mesh for the density of states): 76 s on 16 vCPUs (AMD EPYC).", "Together these used 61 vCPU-minutes."]}}